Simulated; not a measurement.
{"formula": "ZrAs2O7", "space_group": "P2_1/c", "property": "band gap", "method": {"name": "HSE06, without phonons or spin–orbit coupling, but for the values that name the coupling", "program": "dft"}, "notes": ["HSE06's band edges were sought on its k-mesh, at points where the ground state's bands lie at or near their edges, and where its own levels pointed to a narrower gap. So a place that symmetry doesn't fix is usually taken from those bands, and is only rough.", "Coordinates of k are in the reciprocal axes of the conventional cell."], "structure": {"cell": {"a": 5.478, "b": 13.306, "c": 10.293, "beta": 121.62}, "sites": [["Zr", "4e", 0.1288, 0.1532, 0.3447], ["As", "4e", 0.2869, 0.6857, 0.5661], ["As", "4e", 0.393, 0.021, 0.6892], ["O", "4e", 0.0309, 0.6757, 0.3838], ["O", "4e", 0.1398, 0.5275, 0.2132], ["O", "4e", 0.1806, 0.7462, 0.163], ["O", "4e", 0.2767, 0.1206, 0.5742], ["O", "4e", 0.3316, 0.562, 0.632], ["O", "4e", 0.4, 0.2226, 0.9071], ["O", "4e", 0.4559, 0.0657, 0.3624]], "relaxed_in": "r²SCAN", "starting_structure": "a guess, made by putting other elements into another crystal's structure, and relaxing or resizing it with learned potentials"}, "values": {"band_gap_eV": 6.12, "gap_type": "indirect, but nearly direct", "valence_top_at": "Γ", "conduction_bottom_at": "near k = (0.5, 0, −0.42)", "least_direct_gap_eV": 6.15, "least_direct_gap_at": "near k = (0.49, 0, −0.52)", "band_gap_with_spin_orbit_eV": 6.12}, "ground_state": {"method": "r²SCAN", "program": "dft", "energy_above_hull_meV_per_atom": 0, "band_gap_eV": 4.84, "magnetic_order": "none"}, "notes_on_the_results": {"notes": ["Spin–orbit coupling doesn't change the gap in r²SCAN on this structure, and so is taken not to change HSE06's."], "on_the_method": {"known_error": "In our tests on 19 crystals other than halides to which it gave over 6 eV, HSE06 missed the measured gap, mostly an edge of absorption, by 0.65 eV on average, and was usually too narrow."}}, "run_times": {"this_property": ["HSE06 single point with band energies (40 atoms, 12 k-points, bands at 8 k-points): 42 s on 32 vCPUs (AMD EPYC).", "r²SCAN+SOC single point with band energies (40 atoms, 16 k-points, with a search for the band edges over many further k-points): 23 s on 16 vCPUs (AMD EPYC).", "Together these used 29 vCPU-minutes.", "Of these, the runs added for a study of the band edges with spin–orbit coupling (methods run: r²SCAN+SOC) used 6.1 vCPU-minutes.", "A calculation may also rest on runs that weren't added for it."]}}